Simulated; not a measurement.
{"material": "amorphous Hf₈₈Al₁₂ oxide", "family": "amorphous high-κ oxides", "design": {"base": "Hf", "second": "Al", "second_percent": 12, "third": null, "third_percent": 0, "fourth": null, "fourth_percent": 0, "nitrogen": 0}, "nominal_atomic_percent": {"Al": 4.08, "Hf": 29.93, "O": 65.99}, "method": "One cell of this glass, which learned potentials quenched from the melt and DFT then relaxed. One cell's values scatter about the glass's. Springs kept the hot anions from pairing. So fast a quench leaves more disorder than a real glass has, and the composition may really crystallise or unmix. VASP then calculated the cells in r²SCAN+rVV10 at one k-point, without spin. A cell counts as relaxed if no force is over 0.15 eV/Å. A learned potential proposes how the ions follow a strain or a field, and directions in which it slides are pinned. That can leave one cell's modulus a fifth too high. The moduli are Voigt's averages, an upper bound. Neighbours are counted within 1.32 times the cation's usual distance to its three nearest anions, and their means are over the cations. The mean bond length averages each kind of bond's median. The formation energy is from the elements' crystals and molecules, whose runs had their own cutoff and k-meshes, with no correction. The electrons' responses are plain r²SCAN's. The spectrum is of independent electrons on a finer mesh, with the empty bands raised by HSE06's shift. Tauc's line is fitted where α is 30,000 to 200,000 per cm, and no gap is given where it ends well below the cells' lowest transitions. The index is at 633 nm, from ε∞ in a finite field, with that spectrum's dispersion.", "check_against_measurements": {"summary": "Against measurements on dense films and bulk glasses of oxides and oxynitrides, this method's mean error, and its root-mean-square error in a change, were: density 1% low and 5% (45 cases); Young's modulus 18% low and 21% (29 cases); index 1% high and 3% (34 cases); dielectric constant κ 3% low and 37% (76 cases); Tauc gap 13% low and 23% (31 cases, and 1 with no value). Over amorphous materials of all sorts, they were 1% high and 2% for 50 bond lengths, and 1% high and 13% for 53 coordination numbers. No formation energy or thermal conductivity was compared.", "properties": {"density": {"bar": "met", "least_change_taken_as_resolved": "12%"}, "Young's modulus": {"bar": "missed, with an error in a change of 21% (23% among films), against a bar of 11% and 64% for predicting no change", "least_change_taken_as_resolved": "26%"}, "refractive index": {"bar": "missed, with an error in a change of 4.1% among films, against a bar of 3.5% and 19% for predicting no change", "least_change_taken_as_resolved": "7%"}, "dielectric constant κ": {"bar": "missed, with an error in a change of 37% (45% among films), against a bar of 15% and 90% for predicting no change", "least_change_taken_as_resolved": "57%"}, "Tauc gap": {"bar": "missed, with an error in a change of 23%, against a bar of 9% and 39% for predicting no change", "least_change_taken_as_resolved": "26%"}, "mean bond length": {"bar": "missed, with an error in a change of 2.7% among films, against a bar of 2% and 22% for predicting no change", "least_change_taken_as_resolved": "4%"}, "mean coordination number": {"bar": "missed, with an error in a change of 13% (15% among films), against a bar of 10% and 69% for predicting no change", "least_change_taken_as_resolved": "17%"}}}, "atoms_in_the_cell": {"Al": 4, "Hf": 30, "O": 66}, "density_g_per_cm3": 8.813, "youngs_modulus_gpa": 142.17, "mean_coordination": 6.176, "mean_bond_length_angstrom": 2.086, "formation_energy_ev_per_atom": -3.678, "static_dielectric_constant": 16.578, "refractive_index": 2.043, "tauc_gap_ev": 5.543, "bulk_modulus_gpa": 116.357, "shear_modulus_gpa": 54.834, "electronic_dielectric_constant": 4.061, "hse06_gap_between_levels_at_gamma_ev": 5.451, "failures": [], "structure_from_the_learned_potential": {"cubic_cell_side_angstrom": 10.743, "positions_angstrom": {"Al": [[7.849, 7.656, 3.778], [2.547, 2.812, 0.567], [0.17, 4.319, 4.653], [4.174, 5.398, 0.102]], "Hf": [[10.079, 7.481, 9.294], [4.493, 7.245, 2.811], [3.669, 1.159, 8.548], [8.806, 10.735, 6.824], [9.429, 5.297, 1.663], [9.811, 7.238, 6.156], [3.737, 10.452, 1.209], [6.937, 0.168, 3.029], [4.496, 7.001, 8.167], [1.023, 10.279, 4.229], [0.48, 2.332, 6.976], [8.172, 2.954, 4.416], [7.369, 6.153, 9.293], [9.118, 8.967, 1.446], [1.755, 7.327, 0.474], [5.544, 1.542, 5.631], [1.305, 7.17, 3.648], [5.29, 3.765, 2.94], [6.062, 1.868, 0.217], [9.133, 2.767, 9.514], [10.158, 1.888, 1.73], [4.274, 9.22, 5.717], [1.329, 9.293, 7.173], [2.267, 2.262, 3.405], [1.67, 4.668, 8.626], [0.76, 10.516, 10.224], [6.275, 5.803, 5.409], [6.81, 9.661, 9.829], [5.692, 3.888, 8.052], [3.129, 3.943, 5.788]], "O": [[10.605, 3.837, 8.561], [10.712, 6.064, 4.701], [1.931, 2.19, 5.54], [9.283, 3.457, 0.713], [10.24, 10.639, 1.255], [2.721, 1.168, 10.68], [5.41, 0.749, 1.792], [4.704, 0.135, 7.011], [0.706, 8.411, 5.326], [8.542, 7.046, 2.278], [9.882, 3.229, 5.654], [3.418, 6.846, 10.08], [3.235, 7.942, 4.28], [2.143, 2.649, 8.315], [4.719, 8.783, 1.675], [3.695, 2.891, 1.915], [2.306, 9.322, 0.273], [6.342, 2.105, 3.782], [2.814, 4.296, 10.424], [9.544, 1.56, 7.901], [4.861, 5.525, 1.727], [4.497, 5.143, 4.591], [2.499, 10.159, 5.597], [6.278, 5.771, 7.462], [6.56, 3.512, 6.138], [8.235, 9.329, 3.396], [0.377, 6.205, 1.854], [8.161, 6.572, 5.147], [7.423, 10.073, 1.123], [4.103, 2.593, 4.434], [3.664, 5.111, 7.595], [0.509, 8.791, 2.878], [8.959, 8.955, 5.997], [2.64, 0.215, 2.892], [4.997, 10.735, 10.031], [8.498, 1.504, 2.912], [8.731, 6.766, 7.927], [0.132, 0.203, 6.162], [1.99, 0.01, 8.474], [1.209, 2.832, 1.687], [6.155, 7.327, 3.885], [8.96, 5.908, 10.489], [0.029, 8.418, 0.228], [5.457, 5.311, 9.674], [8.35, 8.346, 10.281], [4.37, 2.614, 7.012], [7.056, 4.57, 3.815], [1.861, 4.248, 4.046], [5.218, 7.532, 6.276], [7.459, 10.177, 8.12], [0.521, 7.387, 7.607], [2.652, 6.758, 2.132], [7.704, 1.341, 10.092], [1.303, 4.484, 6.563], [0.382, 1.317, 3.546], [6.02, 7.852, 9.221], [7.674, 1.12, 5.61], [10.52, 9.539, 8.685], [0.848, 6.17, 9.811], [9.732, 3.929, 3.256], [3.183, 8.411, 7.499], [10.695, 1.614, 10.366], [4.918, 2.596, 9.485], [6.408, 3.403, 1.316], [5.523, 10.404, 4.541], [7.546, 3.996, 8.94]]}}, "structure_relaxed_by_dft": {"cubic_cell_side_angstrom": 10.709, "positions_angstrom": {"Al": [[7.851, 7.678, 3.812], [2.537, 2.81, 0.549], [0.197, 4.281, 4.693], [4.146, 5.386, 0.103]], "Hf": [[10.042, 7.448, 9.28], [4.49, 7.203, 2.817], [3.649, 1.165, 8.513], [8.78, 10.679, 6.791], [9.373, 5.277, 1.696], [9.791, 7.182, 6.155], [3.728, 10.409, 1.191], [6.907, 0.176, 3.021], [4.482, 6.982, 8.151], [1.022, 10.229, 4.19], [0.487, 2.276, 6.97], [8.16, 2.937, 4.407], [7.333, 6.136, 9.273], [9.09, 8.939, 1.446], [1.743, 7.307, 0.495], [5.523, 1.544, 5.606], [1.309, 7.103, 3.65], [5.29, 3.758, 2.921], [6.037, 1.866, 0.211], [9.103, 2.761, 9.48], [10.128, 1.89, 1.726], [4.264, 9.198, 5.704], [1.327, 9.255, 7.135], [2.27, 2.254, 3.382], [1.645, 4.682, 8.577], [0.747, 10.486, 10.18], [6.264, 5.808, 5.391], [6.792, 9.642, 9.81], [5.669, 3.876, 8.024], [3.119, 3.946, 5.757]], "O": [[10.557, 3.828, 8.512], [10.665, 6.02, 4.698], [1.927, 2.187, 5.506], [9.251, 3.451, 0.713], [10.209, 10.61, 1.243], [2.707, 1.166, 10.629], [5.375, 0.764, 1.789], [4.683, 0.142, 6.996], [0.698, 8.365, 5.305], [8.521, 7.044, 2.306], [9.851, 3.182, 5.658], [3.396, 6.832, 10.051], [3.225, 7.902, 4.279], [2.133, 2.669, 8.273], [4.709, 8.749, 1.678], [3.698, 2.893, 1.885], [2.301, 9.294, 0.24], [6.326, 2.104, 3.764], [2.794, 4.291, 10.374], [9.514, 1.52, 7.894], [4.87, 5.511, 1.711], [4.494, 5.149, 4.55], [2.489, 10.125, 5.567], [6.247, 5.756, 7.438], [6.548, 3.482, 6.123], [8.239, 9.337, 3.395], [0.364, 6.174, 1.866], [8.14, 6.538, 5.147], [7.389, 10.048, 1.13], [4.101, 2.604, 4.41], [3.624, 5.11, 7.556], [0.529, 8.732, 2.844], [8.923, 8.893, 5.958], [2.64, 0.206, 2.875], [4.97, 10.707, 10.001], [8.473, 1.504, 2.898], [8.703, 6.72, 7.91], [0.126, 0.186, 6.126], [1.945, 0.055, 8.407], [1.216, 2.824, 1.679], [6.152, 7.345, 3.892], [8.91, 5.902, 10.491], [0.026, 8.397, 0.232], [5.414, 5.302, 9.627], [8.329, 8.336, 10.247], [4.345, 2.612, 6.981], [7.05, 4.565, 3.794], [1.871, 4.251, 4.018], [5.208, 7.515, 6.266], [7.421, 10.136, 8.078], [0.54, 7.336, 7.599], [2.656, 6.711, 2.128], [7.679, 1.318, 10.053], [1.27, 4.469, 6.502], [0.386, 1.308, 3.532], [5.999, 7.831, 9.216], [7.648, 1.099, 5.581], [10.476, 9.499, 8.643], [0.83, 6.138, 9.81], [9.728, 3.898, 3.265], [3.176, 8.402, 7.48], [10.666, 1.624, 10.328], [4.89, 2.597, 9.451], [6.418, 3.396, 1.304], [5.489, 10.377, 4.519], [7.511, 3.983, 8.925]]}}, "run_times": ["melt and quench on the learned potential PET-MAD-S 1.6, 4 runs (100 atoms): 3,828 to 9,677 s each on 4 vCPUs (AMD EPYC, Intel Xeon).", "r²SCAN+rVV10 relaxation in VASP, 6 runs (100 atoms): 263 to 546 s each on 16 vCPUs (AMD EPYC, Intel Xeon).", "r²SCAN response to a field in VASP, 4 runs (100 atoms): 791 to 1,707 s each on 16 vCPUs (AMD EPYC, Intel Xeon).", "r²SCAN+rVV10 force constants in VASP, 4 runs (100 atoms): 533 to 1,133 s each on 16 vCPUs (AMD EPYC, Intel Xeon).", "r²SCAN+rVV10 elastic constants in VASP, 6 runs (100 atoms): 914 to 2,275 s each on 16 vCPUs (AMD EPYC, Intel Xeon).", "HSE06 levels in VASP, 4 runs (100 atoms): 156 to 182 s each on 16 vCPUs (Intel Xeon).", "r²SCAN optical spectrum in VASP, 4 runs (100 atoms): 500 to 559 s each on 16 vCPUs (AMD EPYC, Intel Xeon).", "melt and quench on the learned potential PET-MAD-S 1.6 (with VASP's single points, to correct its pressure), 2 runs (100 atoms): 6,383 to 8,681 s each on 4 vCPUs (AMD EPYC)."]}